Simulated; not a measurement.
{"defect": "a regular Si atom, as a place where a carrier may trap itself", "place": "0.2 Å into the amorphous HfO₂ from interface 3, the second interface of SiO₂ with HfO₂", "stack": "HfO₂/SiO₂ on Si(110)", "series": ["regular sites of one stack as traps, in a stack of HfO₂/SiO₂ on Si(110)"], "model": "The clean cell has 290 atoms and is 10.9 × 11.5 Å in the plane. It repeats 15 Å of Si, 5 Å of amorphous SiO₂, 10 Å of amorphous HfO₂ and 5 Å of amorphous SiO₂, with no vacuum. The cell is a periodic stack of 15 Å of Si(110), at its own r²SCAN lattice in the plane, and 10 Å of amorphous HfO₂, of about 8.9 g/cm³, with 5 Å of amorphous SiO₂ between them on each side. The channel's two faces have 20 Si–O and 4 Si–H bonds. The film has just enough oxygen to close every shell. The learned potentials NEP89 and PET-MAD melted the film and cooled it over about 160 ps, with restraints that kept the faces' chosen bonds, the layers and a small dipole, and kept it from crystallising. It was chosen from several such quenches for a clean gap and a weak field in the channel, in r²SCAN. r²SCAN made and undid 24 defects in it, to let it settle, and relaxed its atoms and its period. A real interface has many local structures, and this is only one model.", "method": "Plane-wave PAW DFT in our DFT code, with waves that fade out about a cutoff of 510 eV and end at 561, the one k-point (¼, ¼, ¼) and 0.01 eV of Gaussian smearing. The meta-GGA r²SCAN and the screened hybrid HSE06 each relaxed all the atoms, at a fixed lattice. The learned potential PET-MAD, which knows no charge, relaxed 40 starts near this site and proposed 8 forms. Rough neutral single points, and then the relaxed states' orbitals, suggested which charges could be stable with the Fermi level between about -1.6 and 2.7 eV on HSE06's scale below. No charge past ±4 was tried, nor past ±2 in a cell that differs from the clean one only by an O atom or an added H. r²SCAN relaxed the likeliest forms, and some that were built by rule, with the charge 0 or −1. In each charge that it held, it also relaxed any new form among the lowest two that another learned potential found from those forms and 32 or more distortions. That search had two rounds, whose starts and forms are counted together, repeats included. The second had more and other distortions, and handed up to twice as many forms to r²SCAN. HSE06 relaxed the lowest of them and further starts, with the charge 0 or −1. Each charge's lowest state was then solved again, in every functional, with a free spin and a search for lower electronic states. A charge counts only if it stays at the defect. Its periodic images are removed by this study's own solution of Komsa and Pasquarello's model, with a Gaussian charge and a fitted dipole between layers of calculated permittivity, lined up at the far atoms. As a check, HSE06 relaxed each state again in a cell of twice the area, without that search. A layer's band edges are calculated apart, in the same functional on a k-mesh, and lined up by the potential at its inner atoms. They are the bulk material's, and lack a thin layer's confinement, though a monolayer's are those of the lone sheet. A crystal's have r²SCAN's shift from spin–orbit coupling, which nothing else has, and a glass's lie in the tails of its bands. No energy has vibrations or temperature.", "known_errors": "Against 10 measured levels of dangling bonds at Si and SiC under SiO₂, HSE06 was 0.58 eV off on average (28% of the gap). That failed our check, as it did no better between like cases than predicting no change. On Si its +1/0 levels were on average 0.31 eV too low (28%), and its 0/−1 levels 0.13 eV too high (12%). On SiC those of a C adatom over a second-layer C, which may not be the measured centre, were 2.01 eV too high (62%). Against 46 measured levels of main-group defects in bulk crystals, placed in the middle of such stacks' channels, HSE06 gave a value for 43, and was 0.13 eV off on average (7% of the gap). That missed our marks, but beat predicting no change between like cases. Against 24 measured levels of transition metals placed likewise, HSE06 was 0.18 eV off on average (13% of the gap). That passed our check. Against 9 measured levels in insulators, which are less surely assigned, HSE06 gave a value for 7, and was 0.54 eV off on average (8% of the insulator's calculated gap), mostly too low. That missed our marks, but beat predicting no change between like cases. Against 36 measured valence offsets at insulators, HSE06 was 0.73 eV off on average (36% of their size), mostly too low. That missed our marks, but beat predicting no change between like cases. HSE06's isotropic hyperfine couplings were a median of 22% from 9 measured ones. That missed our marks, but beat predicting no change between like cases. This stack's HSE06 barrier for holes from Si into amorphous SiO₂, as a mean over its interfaces, is 0.91 eV (20%) under the median of 4 laboratories' measurements. This stack's HSE06 barrier for holes from amorphous HfO₂ into amorphous SiO₂, as a mean over its interfaces, is 0.26 eV (25%) under the median of 2 laboratories' measurements. This stack's HSE06 barrier for electrons from the valence edge of Si into amorphous SiO₂, as a mean over its interfaces, is 0.33 eV (8%) under the median of 2 laboratories' measurements. A 4×4 k-mesh moved r²SCAN's formation energies of seven defects by up to 0.03 eV (about 1%) in a stack on Si that is 12 Å wide, and a Si vacancy's by 0.18 eV (about 5%) in one of 11 Å. The search for forms had one round unless the method says two, and it can miss a lower one, above all in a glass. After one round, a harder search put some charge over 0.1 eV lower in r²SCAN in 18 of 70 random defects, by 0.55 eV on average (19% of those formation energies) and up to 1.3. After two, a third round did so in 8 of 50 others, by 0.47 eV on average (23% of those formation energies) and up to 1.0. A state with fewer than two unpaired electrons had our DFT code's light search for lower electronic states, and its standard one lowered none of 180 such states. In 139 defects, VASP's r²SCAN levels on the same structures differed by 0.02 eV on average (0.8% of the first layer's HSE06 gap).", "notes": ["The clean stack has this site as it stands, so the formation energies are only those of charging or reshaping it.", "None of the other charges that were tried gave HSE06 a deep level in that range. This cell can't show a shallow level.", "The defect may have further levels in its own layer's wider gap, since a charge whose orbital lies in the bands of Si can't be kept on it here."], "conventions": "Edges, levels and orbitals count from each functional's own valence edge of Si, where that layer comes nearest to the defect. A formation energy has the Fermi level there. Atoms keep their numbers in the clean stack. The near atoms' places count from the defect's centre, with z across the layers. Each is at its periodic image nearest that, so a bond may cross the cell's edge. An IAO charge is an atom's charge in our DFT code's intrinsic atomic orbitals.", "the_site_in_the_clean_stack_in_HSE06": {"atoms": [{"atom": "Si200", "bonds_angstrom": ["O 1.579", "O 1.611", "O 1.611", "O 1.629"], "bond_angles_degrees": [104.2, 105.0, 107.1, 111.7, 112.2, 116.6], "iao_charge": 1.82}]}, "band_edges_eV": {"HSE06": {"Si": {"valence": 0.0, "conduction": 1.13}, "amorphous HfO₂": {"valence": -2.59, "conduction": 2.96}, "amorphous SiO₂": {"valence": -3.24, "conduction": 4.23}}, "HISS": {"Si": {"valence": 0.0, "conduction": 1.41}, "amorphous HfO₂": {"valence": -2.97, "conduction": 3.39}, "amorphous SiO₂": {"valence": -3.72, "conduction": 4.82}}, "TASK": {"Si": {"valence": 0.0, "conduction": 1.0}, "amorphous HfO₂": {"valence": -2.34, "conduction": 2.97}, "amorphous SiO₂": {"valence": -2.99, "conduction": 5.51}}, "r²SCAN": {"Si": {"valence": 0.0, "conduction": 0.76}, "amorphous HfO₂": {"valence": -2.1, "conduction": 2.34}, "amorphous SiO₂": {"valence": -2.68, "conduction": 3.68}}, "G₀W₀ from HSE06, in the bulk crystal, on HSE06's scale, with no like correction to the defect's levels": {"known_error": "G₀W₀'s edges aren't shown to be better than the hybrids'. It has no vertex terms or vibrations, its gap of Si is 1.41 eV, or 26% over the 1.12 measured at room temperature, and a start from r²SCAN made seven crystals' gaps 6 to 15% narrower.", "Si": {"valence": -0.55, "conduction": 0.86}}}, "lowest held charges as the Fermi level rises through the gap of Si": {"HSE06": ["0"], "HISS": ["0"], "TASK": ["0"], "r²SCAN": ["0"]}, "charge_states": [{"charge": "0", "formation_energy_eV": {"HSE06": 0.0, "HISS": 0.0, "r²SCAN": 0.0}, "in_HSE06": {"net_spin_moment_mu_B": 0, "atoms": [{"atom": "Si200", "bonds_angstrom": {"O271": 1.579, "O154": 1.611, "O240": 1.612, "O279": 1.629}, "bond_angles_degrees": [104.2, 105.1, 107.0, 111.7, 112.1, 116.6], "iao_charge": 1.82, "iao_charge_in_the_clean_stack": 1.82}], "largest_move_of_a_host_atom_angstrom": {"within 5 Å": 0.01, "beyond": 0.0}, "included_correction_for_periodic_images_eV": 0.0, "near_atoms_angstrom": {"Si200": [0.0, 0.0, 0.0], "O271": [-0.27, -1.46, 0.52], "O154": [0.91, 0.85, 1.02], "O240": [-1.47, 0.64, -0.16], "O279": [0.87, -0.19, -1.37], "Si151": [-2.21, 2.05, 0.11], "Si197": [1.15, 1.8, 2.29], "O130": [0.94, 2.66, -1.38], "Si134": [-0.74, -2.74, 1.36], "Hf258": [2.48, -1.61, -1.58], "Hf285": [1.26, 1.42, -2.81], "O155": [-1.2, 3.09, 0.78], "O162": [3.1, -1.7, 0.22], "O173": [-2.17, -0.79, -2.77], "O215": [-0.24, 2.01, 3.09], "O204": [-0.63, 1.36, -3.39], "O147": [-0.55, -2.34, 2.92]}}, "change of HSE06's formation energy in a cell of twice the area, eV": 0.0}], "charges_tried_and_not_held": {"HSE06": {"−1": "an electron lay in the stack's own empty states, wholly or in part"}, "r²SCAN": {"−1": "an electron lay in the stack's own empty states, wholly or in part"}}, "run_times": ["r²SCAN relaxation in our DFT code (290 atoms): 198 s on 16 vCPUs (AMD EPYC).", "search of the defect's forms with the learned potential PET-MAD, 2 runs (290 atoms): 203 to 312 s each on 16 vCPUs (AMD EPYC).", "r²SCAN single point with a search for lower states in our DFT code (290 atoms): 184 s on 32 vCPUs (AMD EPYC).", "r²SCAN rough single points on the proposed forms in our DFT code (290 atoms): 265 s on 16 vCPUs (AMD EPYC 9755).", "r²SCAN relaxation in our DFT code, 4 runs (290 atoms): 13 to 35 s each on one H100.", "relaxations with a learned potential, and not DFT, 2 runs (290 atoms): 9 to 14 s each on one shared H100.", "r²SCAN single point with a search for lower states in our DFT code (290 atoms): 20 s on one H100.", "HSE06 relaxation in our DFT code (290 atoms): 464 s on 32 vCPUs (AMD EPYC).", "HSE06 single point with a search for lower states in our DFT code (290 atoms): 86 s on one H200.", "HSE06 relaxation in our DFT code, 4 runs (290 to 580 atoms): 24 to 98 s each on one H100.", "HSE06 single point with a search for lower states in our DFT code (290 atoms): 70 s on one H100.", "HISS single point with a search for lower states in our DFT code (290 atoms): 92 s on one H100.", "HISS single point with a search for lower states in our DFT code (290 atoms): 100 s on one H200.", "TASK single point with a search for lower states in our DFT code (290 atoms): 20 s on one H100.", "TASK single point with a search for lower states in our DFT code (290 atoms): 185 s on 32 vCPUs (AMD EPYC)."]}